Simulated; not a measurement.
{"formula": "Gd2Mo3O12", "space_group": "P-42_1m", "property": "refractive index and optical absorption", "method": {"name": "r²SCAN by independent particles, moved to HSE06's gap, without excitons, local fields, phonons or spin–orbit coupling", "program": "dft", "known_error": "We have no test on magnets, and in our tests on 54 other crystals with direct gaps over 1.2 eV, it missed the refractive index measured below the gap by 3% on average."}, "notes": ["In a magnet one shift for all transitions is crude, and those within an ion's own shell, which colour many such crystals, are missing. r²SCAN misplaces the f levels of Gd, so the transitions from or to them are unreliable.", "The onsets share the error of HSE06's gap. In our tests on 35 oxides of early transition metals to which it gave over 4 eV, HSE06's gap was always wider than the measured one, mostly an edge of absorption, by 1.0 eV on average.", "The remaining notes are on the crystal's structure and ground state.", "A real form can lie above another if it is made at high pressure or temperature. DFT can also misrank two forms, as r²SCAN puts rutile above anatase, and hcp Co above bcc.", "In a wide-gap oxide of Ti, V, Nb, Ta, Mo or W, the gap in r²SCAN is typically 0 to 15% below the measured edge of absorption, by our tests.", "r²SCAN can choose the wrong magnetic order, or give one to a crystal that really has none."], "caution": "The crystal's structure or ground state is in some doubt; see the notes after the results.", "values": {"refractive_index_at_long_wavelengths": 1.91, "electronic_permittivity": 3.66, "refractive_index_at_589_nm": 1.96, "refractive_index_at_589_nm_by_polarisation": {"across c": 1.95, "along c": 1.98}, "birefringence_at_long_wavelengths": 0.029, "birefringence_at_589_nm": 0.032, "abbe_number": 29, "onset_of_direct_absorption_at_1_per_μm_eV": 5.25, "onset_above_band_gap_eV": 0.16, "onset_of_direct_absorption_at_10_per_μm_eV": 5.57, "direct_absorption_at_589_nm_per_μm": 0, "efficiency_of_an_ideal_solar_cell_0.5_μm_thick_by_direct_absorption_percent": 0.0}, "measured": ["Measured on Gd2(MoO4)3 (orthorhombic, Pba2): refractive index 1.8762 (single crystal, at 457.9 nm, middle principal value).", "Measured on Gd2(MoO4)3 (phase not stated): refractive index 1.848 (single crystal, at 633 nm, in the basal plane, mm2 phase).", "Measured on Gd2(MoO4)3 (phase not stated): refractive index 1.901 (single crystal, at 633 nm, along c, mm2 phase).", "Measured on Gd2(MoO4)3 (orthorhombic, Pba2): refractive index 1.8146 (single crystal, at 1064.2 nm, middle principal value).", "Measured on Gd2(MoO4)3 (phase not stated): refractive index 1.8637 (single crystal, at 1064 nm, greatest principal value)."], "structure": {"cell": {"a": 7.436, "c": 10.67}, "sites": [["Gd", "4e", 0.1874, 0.6874, 0.2616], ["Mo", "2a", 0, 0, 0], ["Mo", "4e", 0.2075, 0.7075, 0.6445], ["O", "4e", 0.1952, 0.6952, 0.4807], ["O", "4e", 0.3725, 0.8725, 0.6899], ["O", "8f", 0.0021, 0.2255, 0.7038], ["O", "8f", 0.0404, 0.8113, 0.0958]], "relaxed_in": "r²SCAN", "starting_structure": "a calculated one from the Materials Project"}, "ground_state": {"method": "r²SCAN", "program": "dft", "energy_above_hull_meV_per_atom": 10, "magnetic_order": "antiferromagnetic", "kind_of_order_is_decided_in_this_method": false}, "notes_on_the_results": {"notes": ["Every transition is moved up by 1.06 eV, which makes the least direct gap 5.10 eV, as in HSE06. That is also its band gap, to within 0.02 eV.", "The transition across r²SCAN's least direct gap, at Γ, is forbidden or nearly so: its Kane energy 2|p|²/m is under 0.01 eV. The first transition at that point whose mean Kane energy is 1 eV or more lies 0.70 eV higher.", "The polarisations' onsets lie close together: their spread, from where one reaches 1 per μm to where all do, is 0.07 eV.", "Up to 12 eV, the mean ε₂, smoothed, has peaks of 7.0 at 6.1 eV, 4.5 at 8.3 eV and 4.2 at 9.8 eV.", "The remaining notes are on the crystal's structure and ground state.", "The crystal lies 10 meV per atom above another structure of this formula, a measured one (COD 4002087) in space group C2/c.", "The magnetic order is undecided, since the lowest states are too close to rank with confidence."]}, "run_times": {"this_property": ["HSE06 single point with band energies (34 atoms, 8 k-points, bands at 2 k-points, spin-polarised): 6.4 min on 16 vCPUs (Intel Xeon).", "r²SCAN single point with independent-particle optics, 2 runs (34 atoms, 64 k-points, spin-polarised): 5.4 min (1 k-point for the optics, 142 empty bands) and 36 min (196 empty bands) on 16 vCPUs.", "Together these used 13 vCPU-hours."]}}